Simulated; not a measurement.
{"formula": "V3GaN", "space_group": "Cmcm", "property": "plasma frequency and Fermi velocity", "method": {"name": "r²SCAN", "program": "The DFT code and BoltzTraP2 26.3.1", "known_error": "In our tests on 28 metals, its plasma frequencies missed the measured ones by 13% in the median and were mostly too high, most of all in the magnets Fe and FeSn, at 1.7 and 2.6 times the measured."}, "notes": ["BoltzTraP2 interpolated the bands from 783 irreducible k-points. The sums over the Fermi surface are at 300 K, without spin–orbit coupling. The plasma frequency is Drude's, unscreened. All electrons are taken to have one mean free path λ, which isn't calculated. Correlations that make electrons heavier are left out.", "These are the figures of the magnetic order that is given, and can change much with that order."], "caution": "The crystal's structure or ground state is in some doubt; see the notes after the results.", "values": {"plasma_frequency_eV": 2.11, "rms_fermi_velocity_1e5_m_per_s": 2.06, "resistivity_times_mean_free_path_1e-16_ohm_m2": 24.9, "lowest_plasma_frequency_eV": 1.72, "highest_plasma_frequency_eV": 2.41, "resistivity_times_mean_free_path_along_best_axis_1e-16_ohm_m2": 19.7, "resistivity_times_mean_free_path_along_worst_axis_1e-16_ohm_m2": 33.0}, "structure": {"cell": {"a": 2.972, "b": 10.167, "c": 7.837}, "sites": [["V", "4c", 0, 0.0326, 0.25], ["V", "8f", 0, 0.3738, 0.0463], ["Ga", "4c", 0, 0.741, 0.25], ["N", "4a", 0, 0, 0]], "relaxed_in": "r²SCAN", "starting_structure": "a calculated one from the Materials Project"}, "ground_state": {"method": "r²SCAN", "program": "dft", "energy_above_hull_meV_per_atom": 4, "magnetic_order": "antiferromagnetic", "kind_of_order_is_decided_in_this_method": false}, "notes_on_the_results": {"notes": ["The plasma frequency is 2.41 eV along b, 2.14 along a and 1.72 along c, with a root mean square of 2.11.", "The resistivity times λ is 19.7 × 10⁻¹⁶ Ω m² along b, 25.3 along a and 33.0 along c, with a harmonic mean of 24.9.", "The remaining notes are on the crystal's structure and ground state.", "The magnetic order is undecided, since the lowest states are too close to rank with confidence. DFT often gives a metal weak moments that the real one lacks, so this one's may not be real."]}, "run_times": {"this_property": ["r²SCAN single point with band energies, 5 runs (10 atoms, 800 k-points, spin-polarised): from 96 s (bands at 134 k-points) to 3.9 min (bands at 783 k-points) on 16 vCPUs (Intel Xeon), summing to 12 min.", "BoltzTraP2, band interpolation and Boltzmann transport, 3 runs (10 atoms, 16 bands): from 7 s (134 irreducible k-points) to 10 s (783 irreducible k-points) on 4 vCPUs (AMD EPYC), summing to 25 s.", "Together these used 3.3 vCPU-hours."]}}